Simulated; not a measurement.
{"series": "on amorphous SiO₂ with 4.1 OH per nm²: a precursor of Si binds at O–H and loses OMe as MeOH", "what_changes": "the rest of the precursor", "about": "These values are gathered from the members' own records, and the series may have further members that aren't given here. A pair of members is compared in the methods that have both. The methods disagree on it if two put it in opposite orders, each by more than any stated margin, and it's otherwise too close to tell if one is within that margin. Signs are counted likewise. A percentage is null where the mean size is within the margin. Agreement between methods doesn't show that they're right.", "quantities": [{"quantity": "the barrier from the lowest earlier minimum on the surface to the saddle, in eV", "methods_and_checks": [{"for": ["Si(OMe)₄", "Si(nPr)(OMe)₃", "SiMe₃(OMe)"], "about": "Plane-wave PAW DFT on slabs in the DFT code, with no zero-point terms. A learned potential proposed the structures, r²SCAN+rVV10 converged them, and any other method is a single point on those. This sort of step missed our check against measurements. Against 4 measured apparent activation energies, of silanes with silica's OH and of water with Al–CH₃, with zero-point terms added, r²SCAN+rVV10 was off by 0.27 eV on average (31% of their mean size), and too low in 2. On the same structures the error was 0.26 eV (30%) in HSE06-D3(BJ), 0.28 eV (33%) in rev-vdW-DF2, 0.48 eV (56%) in RPBE. Of 5 differences over 0.3 eV between those cases, r²SCAN+rVV10 had the right sign in 3, and was off by 0.45 eV (55%) on average. One reference was measured in supercritical CO₂, and one is our slope through two measured rates. No barrier of a metal precursor, or on a nitride, was checked. As a rough test of energies, one molecule's ligand exchanges in r²SCAN+rVV10 released this share of a whole cycle's measured heat, which includes the film's condensation: 72% for Al₂O₃. RPBE has no dispersion term, so can put a state that dispersion binds, as it does a large adsorbed molecule, far too high. The methods' agreement is therefore also counted without it. A value “on a cluster” is a hybrid's on the slab, corrected to the named method on a cluster that is cut from it, and so isn't independent of that hybrid's."}, {"for": ["SiPh(OMe)₃"], "about": "Plane-wave PAW DFT on slabs in the DFT code, with no zero-point terms. A learned potential proposed the structures, r²SCAN+rVV10 converged them, and any other method is a single point on those. This sort of step missed our check against measurements. Against 4 measured apparent activation energies, of silanes with silica's OH and of water with Al–CH₃, with zero-point terms added, r²SCAN+rVV10 was off by 0.27 eV on average (31% of their mean size), and too low in 2. On the same structures the error was 0.26 eV (30%) in HSE06-D3(BJ), 0.28 eV (33%) in rev-vdW-DF2, 0.48 eV (56%) in RPBE. Of 5 differences over 0.3 eV between those cases, r²SCAN+rVV10 had the right sign in 3, and was off by 0.45 eV (55%) on average. One reference was measured in supercritical CO₂, and one is our slope through two measured rates. No barrier of a metal precursor, or on a nitride, was checked. As a rough test of energies, one molecule's ligand exchanges in r²SCAN+rVV10 released this share of a whole cycle's measured heat, which includes the film's condensation: 72% for Al₂O₃. RPBE has no dispersion term, so can put a state that dispersion binds, as it does a large adsorbed molecule, far too high. The methods' agreement is therefore also counted without it."}], "members": [{"member": "Si(OMe)₄", "note": "Its own record lists a doubt. It lies at whichever site of one amorphous patch its own search chose, so a difference from another member can be that of their sites.", "r²SCAN+rVV10": 1.25, "CCSD(T) on a cluster": 1.52, "HSE06-D3(BJ)": 1.49, "rev-vdW-DF2": 1.32, "RPBE": 1.46, "ωB97M-V": 1.48}, {"member": "Si(nPr)(OMe)₃", "note": "It lies at whichever site of one amorphous patch its own search chose, so a difference from another member can be that of their sites.", "r²SCAN+rVV10": 1.41, "CCSD(T) on a cluster": 1.53, "HSE06-D3(BJ)": 1.57, "rev-vdW-DF2": 1.41, "RPBE": 1.26, "ωB97M-V": 1.48}, {"member": "SiMe₃(OMe)", "note": "It lies at whichever site of one amorphous patch its own search chose, so a difference from another member can be that of their sites.", "r²SCAN+rVV10": 1.44, "CCSD(T) on a cluster": 1.51, "HSE06-D3(BJ)": 1.54, "rev-vdW-DF2": 1.41, "RPBE": 1.34, "ωB97M-V": 1.46}, {"member": "SiPh(OMe)₃", "note": "It lies at whichever site of one amorphous patch its own search chose, so a difference from another member can be that of their sites.", "r²SCAN+rVV10": 1.3, "HSE06-D3(BJ)": 1.47, "rev-vdW-DF2": 1.34, "RPBE": 1.69, "ωB97M-V": 1.36}], "agreement": {"margin": 0.03, "all methods but CCSD(T) on a cluster and RPBE": {"on_each_member's_sign": {"agree": 4, "disagree": 0}, "on_each_pair's_order": {"agree": 2, "disagree": 1, "too_close_to_tell": 3}}, "all methods": {"on_each_member's_sign": {"agree": 4, "disagree": 0}, "on_each_pair's_order": {"agree": 0, "disagree": 5, "too_close_to_tell": 1}}, "HSE06-D3(BJ) against r²SCAN+rVV10": {"on_each_member's_sign": {"agree": 4, "disagree": 0}, "on_each_pair's_order": {"agree": 4, "disagree": 0, "too_close_to_tell": 2}, "mean_difference": 0.168, "mean_absolute_difference_as_percent_of_the_mean_size": 12.4, "mean_absolute_difference_in_changes_between_members_as_percent_of_their_mean_size": 63.2}, "rev-vdW-DF2 against r²SCAN+rVV10": {"on_each_member's_sign": {"agree": 4, "disagree": 0}, "on_each_pair's_order": {"agree": 4, "disagree": 0, "too_close_to_tell": 2}, "mean_difference": 0.02, "mean_absolute_difference_as_percent_of_the_mean_size": 2.6, "mean_absolute_difference_in_changes_between_members_as_percent_of_their_mean_size": 50.0}, "ωB97M-V against r²SCAN+rVV10": {"on_each_member's_sign": {"agree": 4, "disagree": 0}, "on_each_pair's_order": {"agree": 2, "disagree": 1, "too_close_to_tell": 3}, "mean_difference": 0.095, "mean_absolute_difference_as_percent_of_the_mean_size": 7.0, "mean_absolute_difference_in_changes_between_members_as_percent_of_their_mean_size": 94.1}, "RPBE against r²SCAN+rVV10": {"on_each_member's_sign": {"agree": 4, "disagree": 0}, "on_each_pair's_order": {"agree": 1, "disagree": 4, "too_close_to_tell": 1}, "mean_difference": 0.0875, "mean_absolute_difference_as_percent_of_the_mean_size": 15.7, "mean_absolute_difference_in_changes_between_members_as_percent_of_their_mean_size": 283.8}, "CCSD(T) on a cluster against r²SCAN+rVV10": {"on_each_member's_sign": {"agree": 3, "disagree": 0}, "on_each_pair's_order": {"agree": 0, "disagree": 0, "too_close_to_tell": 3}, "mean_difference": 0.153, "mean_absolute_difference_as_percent_of_the_mean_size": 11.2, "mean_absolute_difference_in_changes_between_members_as_percent_of_their_mean_size": 105.3}}}, {"quantity": "the largest rise on the whole way from the reactants to the products, any desorption included, in eV", "methods_and_checks": [{"for": ["Si(OMe)₄", "Si(nPr)(OMe)₃", "SiMe₃(OMe)"], "about": "Plane-wave PAW DFT on slabs in the DFT code, with no zero-point terms. A learned potential proposed the structures, r²SCAN+rVV10 converged them, and any other method is a single point on those. This sort of step missed our check against measurements. Against 4 measured apparent activation energies, of silanes with silica's OH and of water with Al–CH₃, with zero-point terms added, r²SCAN+rVV10 was off by 0.27 eV on average (31% of their mean size), and too low in 2. On the same structures the error was 0.26 eV (30%) in HSE06-D3(BJ), 0.28 eV (33%) in rev-vdW-DF2, 0.48 eV (56%) in RPBE. Of 5 differences over 0.3 eV between those cases, r²SCAN+rVV10 had the right sign in 3, and was off by 0.45 eV (55%) on average. One reference was measured in supercritical CO₂, and one is our slope through two measured rates. No barrier of a metal precursor, or on a nitride, was checked. As a rough test of energies, one molecule's ligand exchanges in r²SCAN+rVV10 released this share of a whole cycle's measured heat, which includes the film's condensation: 72% for Al₂O₃. RPBE has no dispersion term, so can put a state that dispersion binds, as it does a large adsorbed molecule, far too high. The methods' agreement is therefore also counted without it. A value “on a cluster” is a hybrid's on the slab, corrected to the named method on a cluster that is cut from it, and so isn't independent of that hybrid's."}, {"for": ["SiPh(OMe)₃"], "about": "Plane-wave PAW DFT on slabs in the DFT code, with no zero-point terms. A learned potential proposed the structures, r²SCAN+rVV10 converged them, and any other method is a single point on those. This sort of step missed our check against measurements. Against 4 measured apparent activation energies, of silanes with silica's OH and of water with Al–CH₃, with zero-point terms added, r²SCAN+rVV10 was off by 0.27 eV on average (31% of their mean size), and too low in 2. On the same structures the error was 0.26 eV (30%) in HSE06-D3(BJ), 0.28 eV (33%) in rev-vdW-DF2, 0.48 eV (56%) in RPBE. Of 5 differences over 0.3 eV between those cases, r²SCAN+rVV10 had the right sign in 3, and was off by 0.45 eV (55%) on average. One reference was measured in supercritical CO₂, and one is our slope through two measured rates. No barrier of a metal precursor, or on a nitride, was checked. As a rough test of energies, one molecule's ligand exchanges in r²SCAN+rVV10 released this share of a whole cycle's measured heat, which includes the film's condensation: 72% for Al₂O₃. RPBE has no dispersion term, so can put a state that dispersion binds, as it does a large adsorbed molecule, far too high. The methods' agreement is therefore also counted without it."}], "members": [{"member": "Si(OMe)₄", "note": "Its own record lists a doubt. It lies at whichever site of one amorphous patch its own search chose, so a difference from another member can be that of their sites.", "r²SCAN+rVV10": 1.25, "CCSD(T) on a cluster": 1.52, "HSE06-D3(BJ)": 1.49, "rev-vdW-DF2": 1.32, "RPBE": 1.46, "ωB97M-V": 1.48}, {"member": "Si(nPr)(OMe)₃", "note": "It lies at whichever site of one amorphous patch its own search chose, so a difference from another member can be that of their sites.", "r²SCAN+rVV10": 1.41, "CCSD(T) on a cluster": 1.53, "HSE06-D3(BJ)": 1.57, "rev-vdW-DF2": 1.41, "RPBE": 1.31, "ωB97M-V": 1.48}, {"member": "SiMe₃(OMe)", "note": "It lies at whichever site of one amorphous patch its own search chose, so a difference from another member can be that of their sites.", "r²SCAN+rVV10": 1.44, "CCSD(T) on a cluster": 1.51, "HSE06-D3(BJ)": 1.54, "rev-vdW-DF2": 1.41, "RPBE": 1.44, "ωB97M-V": 1.46}, {"member": "SiPh(OMe)₃", "note": "It lies at whichever site of one amorphous patch its own search chose, so a difference from another member can be that of their sites.", "r²SCAN+rVV10": 1.3, "HSE06-D3(BJ)": 1.47, "rev-vdW-DF2": 1.34, "RPBE": 1.93, "ωB97M-V": 1.36}], "agreement": {"margin": 0.03, "all methods but CCSD(T) on a cluster and RPBE": {"on_each_member's_sign": {"agree": 4, "disagree": 0}, "on_each_pair's_order": {"agree": 2, "disagree": 1, "too_close_to_tell": 3}}, "all methods": {"on_each_member's_sign": {"agree": 4, "disagree": 0}, "on_each_pair's_order": {"agree": 0, "disagree": 4, "too_close_to_tell": 2}}, "HSE06-D3(BJ) against r²SCAN+rVV10": {"on_each_member's_sign": {"agree": 4, "disagree": 0}, "on_each_pair's_order": {"agree": 4, "disagree": 0, "too_close_to_tell": 2}, "mean_difference": 0.168, "mean_absolute_difference_as_percent_of_the_mean_size": 12.4, "mean_absolute_difference_in_changes_between_members_as_percent_of_their_mean_size": 63.2}, "rev-vdW-DF2 against r²SCAN+rVV10": {"on_each_member's_sign": {"agree": 4, "disagree": 0}, "on_each_pair's_order": {"agree": 4, "disagree": 0, "too_close_to_tell": 2}, "mean_difference": 0.02, "mean_absolute_difference_as_percent_of_the_mean_size": 2.6, "mean_absolute_difference_in_changes_between_members_as_percent_of_their_mean_size": 50.0}, "ωB97M-V against r²SCAN+rVV10": {"on_each_member's_sign": {"agree": 4, "disagree": 0}, "on_each_pair's_order": {"agree": 2, "disagree": 1, "too_close_to_tell": 3}, "mean_difference": 0.095, "mean_absolute_difference_as_percent_of_the_mean_size": 7.0, "mean_absolute_difference_in_changes_between_members_as_percent_of_their_mean_size": 94.1}, "RPBE against r²SCAN+rVV10": {"on_each_member's_sign": {"agree": 4, "disagree": 0}, "on_each_pair's_order": {"agree": 1, "disagree": 3, "too_close_to_tell": 2}, "mean_difference": 0.185, "mean_absolute_difference_as_percent_of_the_mean_size": 17.4, "mean_absolute_difference_in_changes_between_members_as_percent_of_their_mean_size": 352.9}, "CCSD(T) on a cluster against r²SCAN+rVV10": {"on_each_member's_sign": {"agree": 3, "disagree": 0}, "on_each_pair's_order": {"agree": 0, "disagree": 0, "too_close_to_tell": 3}, "mean_difference": 0.153, "mean_absolute_difference_as_percent_of_the_mean_size": 11.2, "mean_absolute_difference_in_changes_between_members_as_percent_of_their_mean_size": 105.3}}}, {"quantity": "the saddle's energy from the gas, in eV", "methods_and_checks": [{"for": ["Si(OMe)₄", "Si(nPr)(OMe)₃", "SiMe₃(OMe)"], "about": "Plane-wave PAW DFT on slabs in the DFT code, with no zero-point terms. A learned potential proposed the structures, r²SCAN+rVV10 converged them, and any other method is a single point on those. This sort of step missed our check against measurements. Against 4 measured apparent activation energies, of silanes with silica's OH and of water with Al–CH₃, with zero-point terms added, r²SCAN+rVV10 was off by 0.27 eV on average (31% of their mean size), and too low in 2. On the same structures the error was 0.26 eV (30%) in HSE06-D3(BJ), 0.28 eV (33%) in rev-vdW-DF2, 0.48 eV (56%) in RPBE. Of 5 differences over 0.3 eV between those cases, r²SCAN+rVV10 had the right sign in 3, and was off by 0.45 eV (55%) on average. One reference was measured in supercritical CO₂, and one is our slope through two measured rates. No barrier of a metal precursor, or on a nitride, was checked. As a rough test of energies, one molecule's ligand exchanges in r²SCAN+rVV10 released this share of a whole cycle's measured heat, which includes the film's condensation: 72% for Al₂O₃. RPBE has no dispersion term, so can put a state that dispersion binds, as it does a large adsorbed molecule, far too high. The methods' agreement is therefore also counted without it. A value “on a cluster” is a hybrid's on the slab, corrected to the named method on a cluster that is cut from it, and so isn't independent of that hybrid's."}, {"for": ["SiPh(OMe)₃"], "about": "Plane-wave PAW DFT on slabs in the DFT code, with no zero-point terms. A learned potential proposed the structures, r²SCAN+rVV10 converged them, and any other method is a single point on those. This sort of step missed our check against measurements. Against 4 measured apparent activation energies, of silanes with silica's OH and of water with Al–CH₃, with zero-point terms added, r²SCAN+rVV10 was off by 0.27 eV on average (31% of their mean size), and too low in 2. On the same structures the error was 0.26 eV (30%) in HSE06-D3(BJ), 0.28 eV (33%) in rev-vdW-DF2, 0.48 eV (56%) in RPBE. Of 5 differences over 0.3 eV between those cases, r²SCAN+rVV10 had the right sign in 3, and was off by 0.45 eV (55%) on average. One reference was measured in supercritical CO₂, and one is our slope through two measured rates. No barrier of a metal precursor, or on a nitride, was checked. As a rough test of energies, one molecule's ligand exchanges in r²SCAN+rVV10 released this share of a whole cycle's measured heat, which includes the film's condensation: 72% for Al₂O₃. RPBE has no dispersion term, so can put a state that dispersion binds, as it does a large adsorbed molecule, far too high. The methods' agreement is therefore also counted without it."}], "members": [{"member": "Si(OMe)₄", "note": "Its own record lists a doubt. It lies at whichever site of one amorphous patch its own search chose, so a difference from another member can be that of their sites.", "r²SCAN+rVV10": -0.02, "CCSD(T) on a cluster": 0.24, "HSE06-D3(BJ)": 0.12, "rev-vdW-DF2": 0.09, "RPBE": 1.33, "ωB97M-V": 0.19}, {"member": "Si(nPr)(OMe)₃", "note": "It lies at whichever site of one amorphous patch its own search chose, so a difference from another member can be that of their sites.", "r²SCAN+rVV10": -0.01, "CCSD(T) on a cluster": 0.06, "HSE06-D3(BJ)": 0.02, "rev-vdW-DF2": 0.05, "RPBE": 1.31, "ωB97M-V": 0.01}, {"member": "SiMe₃(OMe)", "note": "It lies at whichever site of one amorphous patch its own search chose, so a difference from another member can be that of their sites.", "r²SCAN+rVV10": 0.4, "CCSD(T) on a cluster": 0.42, "HSE06-D3(BJ)": 0.41, "rev-vdW-DF2": 0.43, "RPBE": 1.44, "ωB97M-V": 0.37}, {"member": "SiPh(OMe)₃", "note": "It lies at whichever site of one amorphous patch its own search chose, so a difference from another member can be that of their sites.", "r²SCAN+rVV10": -0.16, "HSE06-D3(BJ)": -0.17, "rev-vdW-DF2": -0.04, "RPBE": 1.93, "ωB97M-V": -0.17}], "agreement": {"margin": 0.03, "all methods but CCSD(T) on a cluster and RPBE": {"on_each_member's_sign": {"agree": 2, "disagree": 0, "too_close_to_tell": 2}, "on_each_pair's_order": {"agree": 5, "disagree": 0, "too_close_to_tell": 1}}, "all methods": {"on_each_member's_sign": {"agree": 1, "disagree": 1, "too_close_to_tell": 2}, "on_each_pair's_order": {"agree": 2, "disagree": 3, "too_close_to_tell": 1}}, "HSE06-D3(BJ) against r²SCAN+rVV10": {"on_each_member's_sign": {"agree": 2, "disagree": 0, "too_close_to_tell": 2}, "on_each_pair's_order": {"agree": 5, "disagree": 0, "too_close_to_tell": 1}, "mean_difference": 0.0425, "mean_absolute_difference_as_percent_of_the_mean_size": 32.2, "mean_absolute_difference_in_changes_between_members_as_percent_of_their_mean_size": 27.8}, "rev-vdW-DF2 against r²SCAN+rVV10": {"on_each_member's_sign": {"agree": 2, "disagree": 0, "too_close_to_tell": 2}, "on_each_pair's_order": {"agree": 5, "disagree": 0, "too_close_to_tell": 1}, "mean_difference": 0.08, "mean_absolute_difference_as_percent_of_the_mean_size": 54.2, "mean_absolute_difference_in_changes_between_members_as_percent_of_their_mean_size": 18.9}, "ωB97M-V against r²SCAN+rVV10": {"on_each_member's_sign": {"agree": 2, "disagree": 0, "too_close_to_tell": 2}, "on_each_pair's_order": {"agree": 5, "disagree": 0, "too_close_to_tell": 1}, "mean_difference": 0.0475, "mean_absolute_difference_as_percent_of_the_mean_size": 45.8, "mean_absolute_difference_in_changes_between_members_as_percent_of_their_mean_size": 44.4}, "RPBE against r²SCAN+rVV10": {"on_each_member's_sign": {"agree": 1, "disagree": 1, "too_close_to_tell": 2}, "on_each_pair's_order": {"agree": 2, "disagree": 3, "too_close_to_tell": 1}, "mean_difference": 1.45, "mean_absolute_difference_as_percent_of_the_mean_size": 983.1, "mean_absolute_difference_in_changes_between_members_as_percent_of_their_mean_size": 188.2}, "CCSD(T) on a cluster against r²SCAN+rVV10": {"on_each_member's_sign": {"agree": 1, "disagree": 0, "too_close_to_tell": 2}, "on_each_pair's_order": {"agree": 2, "disagree": 0, "too_close_to_tell": 1}, "mean_difference": 0.117, "mean_absolute_difference_as_percent_of_the_mean_size": 81.4, "mean_absolute_difference_in_changes_between_members_as_percent_of_their_mean_size": 57.1}}}, {"quantity": "the adsorption energy, in eV", "methods_and_checks": [{"for": ["Si(OMe)₄", "Si(nPr)(OMe)₃", "SiMe₃(OMe)"], "about": "Plane-wave PAW DFT on slabs in the DFT code, with no zero-point terms. A learned potential proposed the structures, r²SCAN+rVV10 converged them, and any other method is a single point on those. This sort of step missed our check against measurements. Against 4 measured apparent activation energies, of silanes with silica's OH and of water with Al–CH₃, with zero-point terms added, r²SCAN+rVV10 was off by 0.27 eV on average (31% of their mean size), and too low in 2. On the same structures the error was 0.26 eV (30%) in HSE06-D3(BJ), 0.28 eV (33%) in rev-vdW-DF2, 0.48 eV (56%) in RPBE. Of 5 differences over 0.3 eV between those cases, r²SCAN+rVV10 had the right sign in 3, and was off by 0.45 eV (55%) on average. One reference was measured in supercritical CO₂, and one is our slope through two measured rates. No barrier of a metal precursor, or on a nitride, was checked. As a rough test of energies, one molecule's ligand exchanges in r²SCAN+rVV10 released this share of a whole cycle's measured heat, which includes the film's condensation: 72% for Al₂O₃. RPBE has no dispersion term, so can put a state that dispersion binds, as it does a large adsorbed molecule, far too high. The methods' agreement is therefore also counted without it. A value “on a cluster” is a hybrid's on the slab, corrected to the named method on a cluster that is cut from it, and so isn't independent of that hybrid's."}, {"for": ["SiPh(OMe)₃"], "about": "Plane-wave PAW DFT on slabs in the DFT code, with no zero-point terms. A learned potential proposed the structures, r²SCAN+rVV10 converged them, and any other method is a single point on those. This sort of step missed our check against measurements. Against 4 measured apparent activation energies, of silanes with silica's OH and of water with Al–CH₃, with zero-point terms added, r²SCAN+rVV10 was off by 0.27 eV on average (31% of their mean size), and too low in 2. On the same structures the error was 0.26 eV (30%) in HSE06-D3(BJ), 0.28 eV (33%) in rev-vdW-DF2, 0.48 eV (56%) in RPBE. Of 5 differences over 0.3 eV between those cases, r²SCAN+rVV10 had the right sign in 3, and was off by 0.45 eV (55%) on average. One reference was measured in supercritical CO₂, and one is our slope through two measured rates. No barrier of a metal precursor, or on a nitride, was checked. As a rough test of energies, one molecule's ligand exchanges in r²SCAN+rVV10 released this share of a whole cycle's measured heat, which includes the film's condensation: 72% for Al₂O₃. RPBE has no dispersion term, so can put a state that dispersion binds, as it does a large adsorbed molecule, far too high. The methods' agreement is therefore also counted without it."}], "members": [{"member": "Si(OMe)₄", "note": "Its own record lists a doubt. It lies at whichever site of one amorphous patch its own search chose, so a difference from another member can be that of their sites.", "r²SCAN+rVV10": -1.27, "CCSD(T) on a cluster": -1.29, "HSE06-D3(BJ)": -1.37, "rev-vdW-DF2": -1.22, "RPBE": -0.13, "ωB97M-V": -1.28}, {"member": "Si(nPr)(OMe)₃", "note": "It lies at whichever site of one amorphous patch its own search chose, so a difference from another member can be that of their sites.", "r²SCAN+rVV10": -1.42, "CCSD(T) on a cluster": -1.47, "HSE06-D3(BJ)": -1.55, "rev-vdW-DF2": -1.36, "RPBE": 0.05, "ωB97M-V": -1.47}, {"member": "SiMe₃(OMe)", "note": "It lies at whichever site of one amorphous patch its own search chose, so a difference from another member can be that of their sites.", "r²SCAN+rVV10": -1.04, "CCSD(T) on a cluster": -1.09, "HSE06-D3(BJ)": -1.13, "rev-vdW-DF2": -0.98, "RPBE": 0.09, "ωB97M-V": -1.09}, {"member": "SiPh(OMe)₃", "note": "It lies at whichever site of one amorphous patch its own search chose, so a difference from another member can be that of their sites.", "r²SCAN+rVV10": -1.46, "HSE06-D3(BJ)": -1.64, "rev-vdW-DF2": -1.38, "RPBE": 0.25, "ωB97M-V": -1.53}], "agreement": {"margin": 0.03, "all methods but CCSD(T) on a cluster and RPBE": {"on_each_member's_sign": {"agree": 4, "disagree": 0}, "on_each_pair's_order": {"agree": 5, "disagree": 0, "too_close_to_tell": 1}}, "all methods": {"on_each_member's_sign": {"agree": 1, "disagree": 3}, "on_each_pair's_order": {"agree": 2, "disagree": 4}}, "HSE06-D3(BJ) against r²SCAN+rVV10": {"on_each_member's_sign": {"agree": 4, "disagree": 0}, "on_each_pair's_order": {"agree": 6, "disagree": 0}, "mean_difference": -0.125, "mean_absolute_difference_as_percent_of_the_mean_size": 9.6, "mean_absolute_difference_in_changes_between_members_as_percent_of_their_mean_size": 21.3}, "rev-vdW-DF2 against r²SCAN+rVV10": {"on_each_member's_sign": {"agree": 4, "disagree": 0}, "on_each_pair's_order": {"agree": 5, "disagree": 0, "too_close_to_tell": 1}, "mean_difference": 0.0625, "mean_absolute_difference_as_percent_of_the_mean_size": 4.8, "mean_absolute_difference_in_changes_between_members_as_percent_of_their_mean_size": 6.4}, "ωB97M-V against r²SCAN+rVV10": {"on_each_member's_sign": {"agree": 4, "disagree": 0}, "on_each_pair's_order": {"agree": 6, "disagree": 0}, "mean_difference": -0.045, "mean_absolute_difference_as_percent_of_the_mean_size": 3.5, "mean_absolute_difference_in_changes_between_members_as_percent_of_their_mean_size": 12.8}, "RPBE against r²SCAN+rVV10": {"on_each_member's_sign": {"agree": 1, "disagree": 3}, "on_each_pair's_order": {"agree": 2, "disagree": 4}, "mean_difference": 1.36, "mean_absolute_difference_as_percent_of_the_mean_size": 105.0, "mean_absolute_difference_in_changes_between_members_as_percent_of_their_mean_size": 146.8}, "CCSD(T) on a cluster against r²SCAN+rVV10": {"on_each_member's_sign": {"agree": 3, "disagree": 0}, "on_each_pair's_order": {"agree": 3, "disagree": 0}, "mean_difference": -0.04, "mean_absolute_difference_as_percent_of_the_mean_size": 3.2, "mean_absolute_difference_in_changes_between_members_as_percent_of_their_mean_size": 7.9}}}, {"quantity": "the reaction energy, in eV", "methods_and_checks": [{"for": ["Si(OMe)₄", "Si(nPr)(OMe)₃", "SiMe₃(OMe)"], "about": "Plane-wave PAW DFT on slabs in the DFT code, with no zero-point terms. A learned potential proposed the structures, r²SCAN+rVV10 converged them, and any other method is a single point on those. This sort of step missed our check against measurements. Against 4 measured apparent activation energies, of silanes with silica's OH and of water with Al–CH₃, with zero-point terms added, r²SCAN+rVV10 was off by 0.27 eV on average (31% of their mean size), and too low in 2. On the same structures the error was 0.26 eV (30%) in HSE06-D3(BJ), 0.28 eV (33%) in rev-vdW-DF2, 0.48 eV (56%) in RPBE. Of 5 differences over 0.3 eV between those cases, r²SCAN+rVV10 had the right sign in 3, and was off by 0.45 eV (55%) on average. One reference was measured in supercritical CO₂, and one is our slope through two measured rates. No barrier of a metal precursor, or on a nitride, was checked. As a rough test of energies, one molecule's ligand exchanges in r²SCAN+rVV10 released this share of a whole cycle's measured heat, which includes the film's condensation: 72% for Al₂O₃. RPBE has no dispersion term, so can put a state that dispersion binds, as it does a large adsorbed molecule, far too high. The methods' agreement is therefore also counted without it. A value “on a cluster” is a hybrid's on the slab, corrected to the named method on a cluster that is cut from it, and so isn't independent of that hybrid's."}, {"for": ["SiPh(OMe)₃"], "about": "Plane-wave PAW DFT on slabs in the DFT code, with no zero-point terms. A learned potential proposed the structures, r²SCAN+rVV10 converged them, and any other method is a single point on those. This sort of step missed our check against measurements. Against 4 measured apparent activation energies, of silanes with silica's OH and of water with Al–CH₃, with zero-point terms added, r²SCAN+rVV10 was off by 0.27 eV on average (31% of their mean size), and too low in 2. On the same structures the error was 0.26 eV (30%) in HSE06-D3(BJ), 0.28 eV (33%) in rev-vdW-DF2, 0.48 eV (56%) in RPBE. Of 5 differences over 0.3 eV between those cases, r²SCAN+rVV10 had the right sign in 3, and was off by 0.45 eV (55%) on average. One reference was measured in supercritical CO₂, and one is our slope through two measured rates. No barrier of a metal precursor, or on a nitride, was checked. As a rough test of energies, one molecule's ligand exchanges in r²SCAN+rVV10 released this share of a whole cycle's measured heat, which includes the film's condensation: 72% for Al₂O₃. RPBE has no dispersion term, so can put a state that dispersion binds, as it does a large adsorbed molecule, far too high. The methods' agreement is therefore also counted without it."}], "members": [{"member": "Si(OMe)₄", "note": "Its own record lists a doubt. It lies at whichever site of one amorphous patch its own search chose, so a difference from another member can be that of their sites.", "r²SCAN+rVV10": -0.91, "HSE06-D3(BJ)": -1.02, "rev-vdW-DF2": -0.85, "RPBE": -0.18, "ωB97M-V": -0.94}, {"member": "Si(nPr)(OMe)₃", "note": "It lies at whichever site of one amorphous patch its own search chose, so a difference from another member can be that of their sites.", "r²SCAN+rVV10": -0.93, "CCSD(T) on a cluster": -0.96, "HSE06-D3(BJ)": -1.03, "rev-vdW-DF2": -0.86, "RPBE": -0.28, "ωB97M-V": -0.94}, {"member": "SiMe₃(OMe)", "note": "It lies at whichever site of one amorphous patch its own search chose, so a difference from another member can be that of their sites.", "r²SCAN+rVV10": -0.46, "CCSD(T) on a cluster": -0.51, "HSE06-D3(BJ)": -0.58, "rev-vdW-DF2": -0.43, "RPBE": -0.05, "ωB97M-V": -0.5}, {"member": "SiPh(OMe)₃", "note": "It lies at whichever site of one amorphous patch its own search chose, so a difference from another member can be that of their sites.", "r²SCAN+rVV10": -1.02, "HSE06-D3(BJ)": -1.21, "rev-vdW-DF2": -0.95, "RPBE": 0.01, "ωB97M-V": -1.09}], "agreement": {"margin": 0.03, "all methods but RPBE and CCSD(T) on a cluster": {"on_each_member's_sign": {"agree": 4, "disagree": 0}, "on_each_pair's_order": {"agree": 5, "disagree": 0, "too_close_to_tell": 1}}, "all methods": {"on_each_member's_sign": {"agree": 3, "disagree": 0, "too_close_to_tell": 1}, "on_each_pair's_order": {"agree": 2, "disagree": 3, "too_close_to_tell": 1}}, "HSE06-D3(BJ) against r²SCAN+rVV10": {"on_each_member's_sign": {"agree": 4, "disagree": 0}, "on_each_pair's_order": {"agree": 5, "disagree": 0, "too_close_to_tell": 1}, "mean_difference": -0.13, "mean_absolute_difference_as_percent_of_the_mean_size": 15.7, "mean_absolute_difference_in_changes_between_members_as_percent_of_their_mean_size": 16.5}, "rev-vdW-DF2 against r²SCAN+rVV10": {"on_each_member's_sign": {"agree": 4, "disagree": 0}, "on_each_pair's_order": {"agree": 5, "disagree": 0, "too_close_to_tell": 1}, "mean_difference": 0.0575, "mean_absolute_difference_as_percent_of_the_mean_size": 6.9, "mean_absolute_difference_in_changes_between_members_as_percent_of_their_mean_size": 7.6}, "ωB97M-V against r²SCAN+rVV10": {"on_each_member's_sign": {"agree": 4, "disagree": 0}, "on_each_pair's_order": {"agree": 5, "disagree": 0, "too_close_to_tell": 1}, "mean_difference": -0.0375, "mean_absolute_difference_as_percent_of_the_mean_size": 4.5, "mean_absolute_difference_in_changes_between_members_as_percent_of_their_mean_size": 11.2}, "RPBE against r²SCAN+rVV10": {"on_each_member's_sign": {"agree": 3, "disagree": 0, "too_close_to_tell": 1}, "on_each_pair's_order": {"agree": 2, "disagree": 3, "too_close_to_tell": 1}, "mean_difference": 0.705, "mean_absolute_difference_as_percent_of_the_mean_size": 84.9, "mean_absolute_difference_in_changes_between_members_as_percent_of_their_mean_size": 114.1}, "CCSD(T) on a cluster against r²SCAN+rVV10": {"on_each_member's_sign": {"agree": 2, "disagree": 0}, "on_each_pair's_order": {"agree": 1, "disagree": 0}, "mean_difference": -0.04, "mean_absolute_difference_as_percent_of_the_mean_size": 5.8, "mean_absolute_difference_in_changes_between_members_as_percent_of_their_mean_size": 4.3}}}]}